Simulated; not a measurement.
{"formula": "NH4VO(PO4)·H2O", "space_group": "P2_1", "property": "Bader charges", "method": {"name": "r²SCAN+U+rVV10 (U = 1 eV on V), with Bader's analysis of the density", "program": "our DFT code", "known_error": "In our tests on over 100 crystals, our DFT code's and VASP's mean charges of an element differed by 0.01 e in the median, and by about 0.3 e at most, in perchlorates, where our DFT code's match a calculation with all the electrons."}, "notes": ["Sites are numbered by element in the order of the structure's list, and are given only where an element's atoms differ by 0.05 e or more.", "A Bader charge is not an oxidation state: in a salt it's usually smaller, and in an alloy it also counts how the atoms share the space.", "Our own script averages the atoms' charges, and gives any maximum of the density on a bond between two like atoms of a non-metal or metalloid to those atoms.", "The remaining notes are on the crystal's structure and ground state.", "r²SCAN+U+rVV10 can choose the wrong magnetic order, or give one to a crystal that really has none.", "A U can give moments to a compound with one d electron that really has none, as it does the metal SrVO₃, and VO₂, whose ions really pair."], "caution": "The crystal's structure or ground state is in some doubt; see the notes after the results.", "values": {"mean_charges_e": {"N": -1.19, "H": 0.55, "V": 2.16, "P": 3.86, "O": -1.36}, "charges_of_unlike_sites_e": {"H1": 0.65, "H2": 0.45, "H3": 0.52, "H4": 0.54, "H5": 0.64, "H6": 0.52, "O1": -1.53, "O2": -1.25, "O3": -0.91, "O4": -1.5, "O5": -1.48, "O6": -1.47}, "mean_basin_volumes_Å3": {"N": 15.5, "H": 2.2, "V": 7.5, "P": 2.8, "O": 15.9}}, "structure": {"cell": {"a": 7.666, "b": 4.715, "c": 8.42, "beta": 117.31}, "sites": [["N", "2a", 0.1391, 0, -0.1332], ["H", "2a", 0.0676, 0.0411, 0.419], ["H", "2a", 0.0128, 0.9752, 0.7514], ["H", "2a", 0.1316, 0.18, -0.0665], ["H", "2a", 0.1573, 0.8212, -0.0542], ["H", "2a", 0.243, 0.9339, 0.3807], ["H", "2a", 0.2566, 0.0206, 0.8392], ["V", "2a", 0.3534, 0.4099, 0.5885], ["P", "2a", 0.3867, 0.4648, 0.2198], ["O", "2a", 0.1915, 0.5098, 0.0603], ["O", "2a", 0.1812, 0.1007, 0.4019], ["O", "2a", 0.155, 0.5457, 0.5769], ["O", "2a", 0.3923, 0.5987, 0.396], ["O", "2a", 0.4371, 0.1483, 0.2463], ["O", "2a", 0.4418, 0.133, 0.7852]], "relaxed_in": "r²SCAN+U+rVV10 (U = 1 eV on V)", "starting_structure": "a measured one from the Crystallography Open Database"}, "ground_state": {"method": "r²SCAN+U+rVV10", "program": "our DFT code", "energy_above_hull_meV_per_atom": 19, "magnetic_order": "ferromagnetic", "kind_of_order_is_decided_in_this_method": false}, "notes_on_the_results": {"notes": ["The remaining notes are on the crystal's structure and ground state.", "The crystal's relaxation moved far from the starting structure.", "Its cell's a ends 13% longer than in the measured structure from which it began, which is beyond the usual error.", "The magnetic order is undecided, since the lowest states are too close to rank with confidence."]}, "run_times": {"this_property": ["Our DFT code, r²SCAN+U+rVV10 single point with Bader charges (30 atoms, 144 k-points, spin-polarised): 48 s on 16 vCPUs (AMD EPYC)."]}}